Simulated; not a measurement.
{"formula": "BaAg2F5", "space_group": "C2/m", "property": "orbital make-up of the electronic states", "method": {"name": "r²SCAN+rVV10, with Löwdin's projections of the states", "program": "our DFT code", "known_error": "In our tests on 61 crystals, our DFT code and VASP agreed within 0.05 eV on a centre and 1 point on a share nine times in ten, but another choice of orbitals often changes a share by 10 to 60% of itself, and typically moves a centre by 0.1 eV, or by 0.3 for an early metal's d and 0.7 for a metal's p."}, "notes": ["Our DFT code projects the states on free atoms' orbitals, made orthogonal by Löwdin's method, and our own script averages over energy, so counts and shares are approximate.", "A shell's centre is the mean energy of the middle 80% of its filled states, over all its element's atoms, and its marks are the means around their 10% and 90% points. Its count includes its share of the bonds, so a formally empty shell has one too.", "What a shell has below the lowest energy that is counted, as in the 2s bands of N, O and F, is left out, so its count can be short.", "Energies are from the Fermi level, and states are counted down to −12 eV, or −17 for Ba 5p. A shell may have gaps between its marks, so its centre is a mean and needn't be a level. Weight in a distant band can pull a mark far out, and the centre too.", "Densities of states are of both spins, and are converged to about 5%, except beside narrow peaks and in dips. Those at the Fermi level are averaged over about 0.1 eV, so beside a steep edge they take in its tail.", "The rest of the states lies in shells that aren't named, such as most elements' outer s, or in no orbital, as between the atoms. Most metals' empty p shells aren't projected on, so their neighbours' counts and shares take in part of that weight.", "The empty d shell of Ba is projected on for the shares, and not for the counts.", "The d shell of Ba is wide enough to take in part of the neighbours' states, so its weight at the Fermi level can be too high.", "These states are calculated without spin–orbit coupling, which would split Ba 5p.", "The remaining notes are on the crystal's structure and ground state.", "Without a U, r²SCAN+rVV10 can turn an insulating oxide or halide with moments into a metal.", "r²SCAN+rVV10 can give a metal moments that are too large, or that the real one lacks, and can choose the wrong order."], "structure": {"cell": {"a": 13.5, "b": 4.247, "c": 4.243, "beta": 103.3}, "sites": [["Ag", "4i", 0.3154, 0, 0.3595], ["Ba", "2a", 0, 0, 0], ["F", "2d", 0, 0.5, 0.5], ["F", "4i", 0.1455, 0, 0.6012], ["F", "4i", 0.3561, 0, 0.8929]], "relaxed_in": "r²SCAN+rVV10", "starting_structure": "a calculated one from the Alexandria database"}, "values": {"filled_shells": {"Ag 4d": {"electrons_per_atom": 9.6, "centre_eV": -2.24, "lower_mark_eV": -5.0, "upper_mark_eV": -0.8}, "Ba 5p": {"electrons_per_atom": 6.0, "centre_eV": -11.21, "lower_mark_eV": -11.3, "upper_mark_eV": -10.6}, "F 2p": {"electrons_per_atom": 5.7, "centre_eV": -3.9, "lower_mark_eV": -5.6, "upper_mark_eV": -1.7}}, "states_at_the_fermi_level_per_eV_per_atom": 0.21, "mean_states_per_eV_per_atom_in_ranges_from_the_fermi_level": {"−1.5 to 0 eV": 0.52, "−0.3 to 0 eV": 0.33, "0 to 0.3 eV": 0.28, "0 to 1.5 eV": 0.083}, "shares_at_the_fermi_level_percent": {"Ag 4d": 63, "F 2p": 35, "the rest": 2}, "states_at_the_fermi_level_per_eV_per_atom_of_its_element": {"Ag 4d": 0.52, "Ba 5d": 0.007, "F 2p": 0.11}}, "ground_state": {"method": "r²SCAN+rVV10", "program": "our DFT code", "energy_above_hull_meV_per_atom": 40, "magnetic_order": "antiferromagnetic"}, "notes_on_the_results": {"notes": ["Within 1.5 eV of the Fermi level the density of states, per eV and atom and averaged over about 0.1 eV, is highest (1.24) at the lower end of that range. Within 1.5 eV of the Fermi level it is lowest (0.000) at +1.40 eV.", "The remaining notes are on the crystal's structure and ground state.", "The crystal's relaxation began in space group I4/mmm with 8 atoms in the primitive cell, and didn't keep that symmetry."]}, "run_times": {"this_property": ["Our DFT code, r²SCAN+rVV10 single point with density of states, 2 runs (16 atoms, 405 k-points, 2,048-point k-mesh for the density of states, spin-polarised): 96 s to 1.7 min each on 16 vCPUs (AMD EPYC).", "Of these, the runs added for the analysis of the shells (methods run: r²SCAN+rVV10) used 26 vCPU-minutes.", "Of these, the runs added for the analysis of the Fermi level (methods run: r²SCAN+rVV10) used 27 vCPU-minutes.", "A calculation may also rest on runs that weren't added for it."]}}